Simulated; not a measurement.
{"formula": "Pr3WO6(BO3)", "space_group": "P6_3", "property": "refractive index and optical absorption", "method": {"name": "r²SCAN by independent particles, moved to HSE06's gap, without excitons, local fields, phonons or spin–orbit coupling", "program": "our DFT code"}, "notes": ["If p, d or f levels of W form a band edge, spin–orbit coupling mixes them, which can brighten a weak or forbidden transition, though not one that parity forbids. The 4f electrons of Pr are held in the core, so every transition from or to them is missing, and the real crystal can absorb light below these onsets.", "The onsets share the error of HSE06's gap. In our tests on 35 oxides of early transition metals to which it gave over 4 eV, HSE06's gap was always wider than the measured one, mostly an edge of absorption, by 1.0 eV on average.", "Coordinates of k are in the reciprocal axes of the conventional cell.", "The remaining notes are on the crystal's structure and ground state.", "Pr is calculated as trivalent, with its 4f electrons held in the core, so their moment and levels are left out. Its PAW file is pslibrary's, regenerated with an added f projector that was set by agreement with VASP.", "Pr's filled 4f level can really lie above the anions' bands, and narrow the gap greatly.", "The gap in r²SCAN is usually too narrow, unless a real 4f level lies inside it.", "The ground state's values with spin–orbit coupling are our DFT code's without it, plus the changes that VASP finds in r²SCAN, since our DFT code can't add it with our PAW files that hold 4f electrons in the core."], "caution": "Some of these results are doubtful; see the notes after them.", "structure": {"cell": {"a": 8.774, "c": 5.578}, "sites": [["Pr", "6c", 0.0842, 0.3592, 0], ["W", "2b", "1/3", "2/3", 0.459], ["B", "2a", 0, 0, 0.3431], ["O", "6c", 0.0449, 0.1741, 0.3508], ["O", "6c", 0.1402, 0.6213, 0.2352], ["O", "6c", 0.2013, 0.7285, 0.6604]], "relaxed_in": "r²SCAN", "starting_structure": "a calculated one from the Materials Project"}, "values": {"refractive_index_at_long_wavelengths": 2.01, "electronic_permittivity": 4.06, "refractive_index_at_589_nm": 2.05, "refractive_index_at_589_nm_by_polarisation": {"across c": 2.04, "along c": 2.08}, "birefringence_at_long_wavelengths": 0.031, "birefringence_at_589_nm": 0.036, "abbe_number": 35, "onset_of_direct_absorption_at_1_per_μm_eV": 5.06, "onset_above_band_gap_eV": 0.17, "onset_of_direct_absorption_at_10_per_μm_eV": 5.39, "direct_absorption_at_589_nm_per_μm": 0, "efficiency_of_an_ideal_solar_cell_0.5_μm_thick_by_direct_absorption_percent": 0.0}, "ground_state": {"method": "r²SCAN", "program": "our DFT code", "energy_above_hull_meV_per_atom": 0, "magnetic_order_without_4f_moments": "none"}, "notes_on_the_results": {"notes": ["Every transition is moved up by 1.08 eV, which makes the least direct gap 4.91 eV, as in HSE06. The band gap in HSE06 is 4.89 eV, and without phonons nothing is absorbed between the two.", "The transition across r²SCAN's least direct gap, at a point near k = (0, 0, 0.06), is forbidden or nearly so: its Kane energy 2|p|²/m is under 0.01 eV. The first transition at that point whose mean Kane energy is 1 eV or more lies 0.85 eV higher.", "The polarisations' onsets lie close together: their spread, from where one reaches 1 per μm to where all do, is 0.02 eV.", "Up to 12 eV, the mean ε₂, smoothed, has peaks of 4.4 at 6.1 eV and 6.4 at 9.3 eV.", "Spin–orbit coupling, which is left out, narrows the least direct gap by an estimated 0.07 eV, and may move the onsets by as much."], "on_the_method": {"known_error": "We have no test with 4f electrons held in the core, and in our tests on 54 other crystals with direct gaps over 1.2 eV, it missed the refractive index measured below the gap by 3% on average."}}, "run_times": {"this_property": ["Our DFT code, HSE06 single point with band energies (28 atoms, 36 k-points, bands at 4 k-points): 4.7 min on 16 vCPUs (AMD EPYC).", "Our DFT code, r²SCAN single point with independent-particle optics, 2 runs (28 atoms, 80 k-points): 54 s (1 k-point for the optics, 88 empty bands) and 18 min (121 empty bands) on 4 vCPUs (AMD EPYC).", "Together these used 2.5 vCPU-hours."]}}